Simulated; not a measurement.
{"formula": "ScMgGe", "space_group": "P-62m", "property": "plasma frequency and Fermi velocity", "method": {"name": "r²SCAN", "program": "The DFT code and BoltzTraP2 26.3.1", "known_error": "In our tests on 28 metals, its plasma frequencies missed the measured ones by 13% in the median and were mostly too high, most of all in the magnets Fe and FeSn, at 1.7 and 2.6 times the measured."}, "notes": ["BoltzTraP2 interpolated the bands from 126 irreducible k-points. The sums over the Fermi surface are at 300 K, without spin–orbit coupling. The plasma frequency is Drude's, unscreened. All electrons are taken to have one mean free path λ, which isn't calculated. Correlations that make electrons heavier are left out.", "These are the figures of the magnetic order that is given, and can change much with that order.", "The remaining notes are on the crystal's structure and ground state.", "r²SCAN can give a metal moments that are too large, or that the real one lacks, and can choose the wrong order."], "values": {"plasma_frequency_eV": 1.6, "rms_fermi_velocity_1e5_m_per_s": 2.46, "resistivity_times_mean_free_path_1e-16_ohm_m2": 51.4, "lowest_plasma_frequency_eV": 1.47, "highest_plasma_frequency_eV": 1.83, "resistivity_times_mean_free_path_along_best_axis_1e-16_ohm_m2": 43.2, "resistivity_times_mean_free_path_along_worst_axis_1e-16_ohm_m2": 56.8, "spin_polarisation_of_current_percent": 38}, "structure": {"cell": {"a": 7.101, "c": 4.043}, "sites": [["Sc", "3f", 0.4034, 0, 0], ["Mg", "3g", 0.7452, 0, 0.5], ["Ge", "1a", 0, 0, 0], ["Ge", "2d", "1/3", "2/3", 0.5]], "relaxed_in": "r²SCAN", "starting_structure": "a calculated one from the Alexandria database"}, "ground_state": {"method": "r²SCAN", "program": "dft", "energy_above_hull_meV_per_atom": 62, "magnetic_order": "ferromagnetic"}, "notes_on_the_results": {"notes": ["The plasma frequency is 1.47 eV in the ab plane and 1.83 along c, with a root mean square of 1.60.", "The resistivity times λ is 56.8 × 10⁻¹⁶ Ω m² in the ab plane and 43.2 along c, with a harmonic mean of 51.4.", "The mean plasma frequency is 1.33 eV for the majority spin and 0.89 eV for the minority spin, which add in squares. In these sums the two spins have 0.23 and 0.08 states per eV and atom, with root-mean-square velocities of 2.38 and 2.66 × 10⁵ m/s. With one relaxation time, the current's spin polarisation is 38%, in favour of the majority spin."]}, "run_times": {"this_property": ["r²SCAN single point with band energies, 3 runs (9 atoms, 588 k-points, spin-polarised): from 18 s (bands at 56 k-points) to 44 s (bands at 126 k-points) on 16 vCPUs (Intel Xeon), summing to 1.7 min.", "BoltzTraP2, band interpolation and Boltzmann transport, 2 runs (9 atoms, 10 bands): 4 s (56 irreducible k-points) and 4 s (126 irreducible k-points) on 4 vCPUs (AMD EPYC).", "Together these used 27 vCPU-minutes."]}}